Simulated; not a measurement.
{"series": "P in the voids of amorphous compounds that are half Ta", "what_changes": "the other half", "about": "These values are gathered from the members' own records, and the series may have further members that aren't given here. A pair of members is compared in the methods that have both. The methods disagree on it if two put it in opposite orders, each by more than any stated margin, and it's otherwise too close to tell if one is within that margin. Signs are counted likewise. A percentage is null where the mean size is within the margin. Agreement between methods doesn't show that they're right.", "quantities": [{"quantity": "the mean solution energy of an extra atom that was put into a void, against its element, in eV", "methods_and_checks": ["Plane-wave PAW DFT, on paths that a learned potential proposed, in cells of 100 to 120 atoms that learned potentials quenched. The other methods are single points on them, and PBEsol's and RPBE's are scaled to their own volumes. This missed its check. It rests on three loose measurements of Cu's activation energy, with a mark of 25% on average. The last probably includes the energy of solution, and our mean top over the element is 58% under it. We found no value that we could use for amorphous Ta–N, Ta–Si–N, Ti–Si–N, W–N or a carbide. In 32 scored cases in metallic glasses the same barrier was on average 53% off, and too low in all. So these single hops' barriers and rates shouldn't be taken for those of long-range diffusion. No solution energy was checked. Sites differ, so in nitrides and carbides a case's mean solution energy has a standard error of about 0.24 eV (34% of its typical size), and its mean barrier one of 0.23 eV (18%). In other hosts those are 0.16 eV (26%) and 0.18 eV (16%)."], "members": [{"member": "amorphous TaC", "note": "Its record has doubts on 2 of 6 places.", "PBEsol": -0.35, "RPBE": 0.13}, {"member": "amorphous Ta₅₀C₂₅N₂₅", "note": "Its record has doubts on 2 of 6 places.", "PBEsol": 0.0, "RPBE": 0.28}, {"member": "amorphous TaN", "note": "Its record has doubts on 2 of 6 places.", "PBEsol": -0.12, "RPBE": 0.36}, {"member": "amorphous Ta₅₀N₃₂O₁₈", "note": "In 3 of 6 places it took a host atom's site. Its record has doubts on 2 of 6 places.", "r²SCAN": -0.88, "PBEsol": -1.01, "RPBE": -0.53}]}, {"quantity": "the mean barrier of the lowest single hop that was found from where it came to rest, in eV", "methods_and_checks": ["Plane-wave PAW DFT, on paths that a learned potential proposed, in cells of 100 to 120 atoms that learned potentials quenched. The other methods are single points on them, and PBEsol's and RPBE's are scaled to their own volumes. This missed its check. It rests on three loose measurements of Cu's activation energy, with a mark of 25% on average. The last probably includes the energy of solution, and our mean top over the element is 58% under it. We found no value that we could use for amorphous Ta–N, Ta–Si–N, Ti–Si–N, W–N or a carbide. In 32 scored cases in metallic glasses the same barrier was on average 53% off, and too low in all. So these single hops' barriers and rates shouldn't be taken for those of long-range diffusion. No solution energy was checked. Sites differ, so in nitrides and carbides a case's mean solution energy has a standard error of about 0.24 eV (34% of its typical size), and its mean barrier one of 0.23 eV (18%). In other hosts those are 0.16 eV (26%) and 0.18 eV (16%)."], "members": [{"member": "amorphous TaC", "note": "Its record has doubts on 2 of 6 places.", "r²SCAN": 1.5, "PBEsol": 1.51, "RPBE": 1.38}, {"member": "amorphous Ta₅₀C₂₅N₂₅", "note": "Its record has doubts on 2 of 6 places.", "r²SCAN": 1.93, "PBEsol": 1.81, "RPBE": 1.77}, {"member": "amorphous TaN", "note": "Its record has doubts on 2 of 6 places.", "r²SCAN": 1.72, "PBEsol": 1.86, "RPBE": 1.54}, {"member": "amorphous Ta₅₀N₃₂O₁₈", "note": "In 3 of 6 places it took a host atom's site. Its record has doubts on 2 of 6 places.", "r²SCAN": 1.77, "PBEsol": 1.6, "RPBE": 1.62}], "agreement": {"all methods": {"on_each_member's_sign": {"agree": 4, "disagree": 0}, "on_each_pair's_order": {"agree": 4, "disagree": 1, "too_close_to_tell": 1}}, "PBEsol against r²SCAN": {"on_each_member's_sign": {"agree": 4, "disagree": 0}, "on_each_pair's_order": {"agree": 4, "disagree": 0, "too_close_to_tell": 2}, "mean_difference": -0.035, "mean_absolute_difference_as_percent_of_the_mean_size": 6.4, "mean_absolute_difference_in_changes_between_members_as_percent_of_their_mean_size": 79.1}, "RPBE against r²SCAN": {"on_each_member's_sign": {"agree": 4, "disagree": 0}, "on_each_pair's_order": {"agree": 5, "disagree": 0, "too_close_to_tell": 1}, "mean_difference": -0.152, "mean_absolute_difference_as_percent_of_the_mean_size": 8.8, "mean_absolute_difference_in_changes_between_members_as_percent_of_their_mean_size": 14.2}}}, {"quantity": "the mean energy at that hop's top, against the guest's element, in eV", "methods_and_checks": ["Plane-wave PAW DFT, on paths that a learned potential proposed, in cells of 100 to 120 atoms that learned potentials quenched. The other methods are single points on them, and PBEsol's and RPBE's are scaled to their own volumes. This missed its check. It rests on three loose measurements of Cu's activation energy, with a mark of 25% on average. The last probably includes the energy of solution, and our mean top over the element is 58% under it. We found no value that we could use for amorphous Ta–N, Ta–Si–N, Ti–Si–N, W–N or a carbide. In 32 scored cases in metallic glasses the same barrier was on average 53% off, and too low in all. So these single hops' barriers and rates shouldn't be taken for those of long-range diffusion. No solution energy was checked. Sites differ, so in nitrides and carbides a case's mean solution energy has a standard error of about 0.24 eV (34% of its typical size), and its mean barrier one of 0.23 eV (18%). In other hosts those are 0.16 eV (26%) and 0.18 eV (16%)."], "members": [{"member": "amorphous TaC", "note": "Its record has doubts on 2 of 6 places.", "r²SCAN": 1.55, "PBEsol": 1.16, "RPBE": 1.51}, {"member": "amorphous Ta₅₀C₂₅N₂₅", "note": "Its record has doubts on 2 of 6 places.", "r²SCAN": 2.16, "PBEsol": 1.81, "RPBE": 2.05}, {"member": "amorphous TaN", "note": "Its record has doubts on 2 of 6 places.", "r²SCAN": 1.93, "PBEsol": 1.74, "RPBE": 1.9}, {"member": "amorphous Ta₅₀N₃₂O₁₈", "note": "In 3 of 6 places it took a host atom's site. Its record has doubts on 2 of 6 places.", "r²SCAN": 0.89, "PBEsol": 0.58, "RPBE": 1.08}], "agreement": {"all methods": {"on_each_member's_sign": {"agree": 4, "disagree": 0}, "on_each_pair's_order": {"agree": 6, "disagree": 0}}, "PBEsol against r²SCAN": {"on_each_member's_sign": {"agree": 4, "disagree": 0}, "on_each_pair's_order": {"agree": 6, "disagree": 0}, "mean_difference": -0.31, "mean_absolute_difference_as_percent_of_the_mean_size": 19.0, "mean_absolute_difference_in_changes_between_members_as_percent_of_their_mean_size": 15.3}, "RPBE against r²SCAN": {"on_each_member's_sign": {"agree": 4, "disagree": 0}, "on_each_pair's_order": {"agree": 6, "disagree": 0}, "mean_difference": 0.0025, "mean_absolute_difference_as_percent_of_the_mean_size": 5.7, "mean_absolute_difference_in_changes_between_members_as_percent_of_their_mean_size": 21.7}}}]}